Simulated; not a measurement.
{"formula": "TiS3", "space_group": "P2_1/m", "property": "electric field gradients and quadrupole couplings", "method": {"name": "r²SCAN+rVV10", "program": "dft", "known_error": "In our tests on 74 crystals, 83 quadrupole couplings of various elements lay typically 10% from the measured ones, and within 25% four times in five, though small ones can be far off."}, "notes": ["The gradients are for atoms at rest. Vzz is the tensor's principal value of largest size. A coupling is the size of eQVzz/h, for the isotope's tabulated quadrupole moment Q (Stone, IAEA, INDC(NDS)-0833, 2021). A site's number counts its element's sites in the structure's order."], "caution": "The crystal's structure or ground state is in some doubt; see the notes after the results.", "values": {"sites": {"Ti": {"Vzz_1e21_V_per_m2": -0.069, "asymmetry": 0.43, "Vzz_axis": "towards a neighbouring S", "isotope": "49Ti", "quadrupole_coupling_size_MHz": 0.414, "highest_NQR_line_MHz": 0.087}, "S1": {"Vzz_1e21_V_per_m2": 20.1, "asymmetry": 0.14, "isotope": "33S", "quadrupole_coupling_size_MHz": 33.7, "highest_NQR_line_MHz": 16.9}, "S2": {"Vzz_1e21_V_per_m2": 20.2, "asymmetry": 0.14, "isotope": "33S", "quadrupole_coupling_size_MHz": 33.9, "highest_NQR_line_MHz": 17.0}, "S3": {"Vzz_1e21_V_per_m2": 1.54, "asymmetry": 0.68, "isotope": "33S", "quadrupole_coupling_size_MHz": 2.58, "highest_NQR_line_MHz": 1.39}}}, "structure": {"cell": {"a": 4.996, "b": 3.402, "c": 8.818, "beta": 97.44}, "sites": [["Ti", "2e", 0.2155, 0.25, 0.3476], ["S", "2e", 0.0293, 0.25, 0.822], ["S", "2e", 0.6227, 0.25, 0.8254], ["S", "2e", 0.7381, 0.25, 0.4498]], "relaxed_in": "r²SCAN+rVV10", "starting_structure": "a measured one from the Crystallography Open Database"}, "ground_state": {"method": "r²SCAN+rVV10", "program": "dft", "energy_above_hull_meV_per_atom": 0, "magnetic_order": "none"}, "notes_on_the_results": {"notes": ["The remaining notes are on the crystal's structure and ground state.", "Learned potentials relaxed some other structures of this formula and put them higher, and DFT didn't calculate them, so one may still be lower.", "In r²SCAN+rVV10, a gap as narrow as this crystal's is often half the real one, or less."]}, "run_times": {"this_property": ["r²SCAN+rVV10 single point with electric field gradients (8 atoms, 288 k-points): 17 s on 4 vCPUs (Intel Xeon)."]}}